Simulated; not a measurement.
{"formula": "Ba2MgAs2", "space_group": "Cmc2_1", "property": "point defect", "of": {"defect": "Al on Mg's site"}, "method": {"name": "r²SCAN+rVV10 supercell at one k-point, searched from several starting structures in PBEsol, corrected for its size, and set against HSE06's band edges", "program": "VASP 6.6.1, with our DFT code for the band edges and the permittivity, and pydefect 0.10.1 for the correction"}, "notes": ["Charges from +1 to −1 were calculated, in a supercell of 50 atoms whose images lie 12.1 Å apart. There, at one mean-value k-point, away from Γ, VASP relaxed twelve defect structures with PBEsol, and then, with r²SCAN+rVV10, the best at each charge that the defect held. A relaxation stops, often at its first step in the second functional, once it is predicted to gain under 4 meV more in the first or 8 meV in the second, and that gain is counted. One that runs out of steps may have up to 50 meV left. The size correction (after Kumagai and Oba) uses a static permittivity of 15.2 to 15.7 by axis.", "Only the nearest neighbours are listed, so longer bonds may be left out.", "The remaining notes are on the crystal's structure and ground state.", "The gap in r²SCAN+rVV10 is typically 20 to 30% too narrow, by our tests."], "caution": "Some of these results are doubtful; see the notes after them.", "structure": {"cell": {"a": 4.58, "b": 17.3, "c": 8.138}, "sites": [["Ba", "4a", 0, 0.0422, 0], ["Ba", "4a", 0, 0.2037, 0.3275], ["Mg", "4a", 0, 0.4072, 0.1411], ["As", "4a", 0, 0.168, 0.7135], ["As", "4a", 0, 0.4437, 0.8031]], "relaxed_in": "r²SCAN+rVV10", "starting_structure": "a calculated one from the Open Quantum Materials Database"}, "values": {"host_band_gap_eV": 1.46, "stable_charges": [1, 0], "transition_levels": [{"charges": "+1/0", "above_valence_band_eV": 1.44, "below_conduction_band_eV": 0.02, "kind": "shallow donor"}], "formation_energy_with_fermi_level_at_valence_band_top_eV": {"+1": -0.45, "0": 0.99, "-1": 2.85}, "formation_energy_with_fermi_level_in_mid_gap_eV": 0.28, "growth_for_these_energies": {"favours_the_defect": "most", "chemical_potentials_from_elements_at_0_K_eV": {"Al": -0.1, "Mg": -0.42}, "in_equilibrium_with": ["solid BaMg₂As₂ from the Materials Project", "solid BaAl₄ from the Materials Project", "solid Ba₃AlAs₃ from the Materials Project"]}}, "ground_state": {"method": "r²SCAN+rVV10", "program": "our DFT code", "energy_above_hull_meV_per_atom": 0, "magnetic_order": "none"}, "notes_on_the_results": {"notes": ["Aligned by the mean electrostatic potential, HSE06's valence-band top lies 0.23 eV below r²SCAN+rVV10's, and its conduction-band bottom 0.12 eV above r²SCAN+rVV10's, whose gap is 1.11 eV with the supercell's settings. Unless it is said below, a deep level stays put while those edges move, so its depth changes by that edge's shift.", "The level (+1/0) is shallow: no deeper state of its electron was found by a search that began in PBEsol, and a hydrogen-like model with a calculated band mass of 0.42 free-electron masses binds it by roughly 0.024 eV. No negative state was found to be stable in the gap (though the crossing (+1/−1) lies only 0.19 eV inside the conduction band).", "At a charge of +1, it has 4 As at 2.55 to 2.69 Å, where Mg had 4 As at 2.70 to 2.90 Å.", "At a charge of −1 it or the atoms near it can rearrange, but the best such structure that was found misses being stable by 0.40 eV where it comes nearest: it has 3 As at 2.59 to 2.65 Å, where Mg had 4 As at 2.70 to 2.90 Å (of which 1 As is now 4.18 Å away), and lies 1.1 Å off the site.", "With the Fermi level less than 0.45 eV above the valence-band top its energy is below zero, so it would form until it had pushed the Fermi level back.", "Another form of this crystal is 2 meV per atom lower, so this one may be unstable to a distortion that this supercell can't hold."], "on_the_method": {"known_error": "Twenty donors' levels were 0.15 eV from measured ones on average, but the seven deeper than 0.1 eV were 0.4 off and the worst 1.4; formation energies were 0.5 eV off for Schottky and Frenkel pairs, nearly all in halides, and a like calculation of neutral oxygen vacancies was 0.8 eV off."}}, "run_times": {"this_property": ["Our DFT code, r²SCAN single point, 2 runs (10 atoms): 12 s (36 k-points) and 25 s (144 k-points) on 4 vCPUs (AMD EPYC).", "Our DFT code, r²SCAN single point with band energies, 2 runs (10 atoms, 36 k-points): 18 s (bands at 17 k-points) and 36 s (bands at 62 k-points) on 4 vCPUs (AMD EPYC).", "Our DFT code, HSE06 single point with band energies (10 atoms, 48 k-points, bands at 2 k-points): 2.8 min on 16 vCPUs (AMD EPYC).", "Our DFT code, r²SCAN single point with band energies (10 atoms, 80 k-points, bands at 4 k-points): 18 s on 4 vCPUs (AMD EPYC).", "Our DFT code, r²SCAN DFPT Γ-point phonons, permittivity and Born charges with their ground state (10 atoms, 80 k-points, further k-points of its own for the field's response): 79 s on 16 vCPUs (AMD EPYC).", "pydefect, finite-size charge corrections, 11 runs: 2 to 3 s each on 4 vCPUs, summing to 25 s.", "Its runs, timed or not, include those on the perfect crystal, and any on an element, but not those behind its hull of competing phases."]}}